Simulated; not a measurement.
{"formula": "FePdP6", "space_group": "C2/m", "property": "electric field gradients and quadrupole couplings", "method": {"name": "r²SCAN", "program": "dft", "known_error": "In our tests on 74 crystals, 83 quadrupole couplings of various elements lay typically 10% from the measured ones, and within 25% four times in five, though small ones can be far off."}, "notes": ["The gradients are for atoms at rest. Vzz is the tensor's principal value of largest size. A site's number counts its element's sites in the structure's order.", "The remaining notes are on the crystal's structure and ground state.", "r²SCAN puts the magnetic metals Cr, Fe and Co too low in energy beside many of their compounds, so one that has been made can seem unstable, most of all where that element is among its competing phases."], "caution": "Some of these results are doubtful; see the notes after them.", "values": {"sites": {"Fe": {"Vzz_1e21_V_per_m2": -2.68, "asymmetry": 0.53, "Vzz_axis": "at 52° to its shortest bond (to P)"}, "Pd": {"Vzz_1e21_V_per_m2": null}, "P1": {"Vzz_1e21_V_per_m2": -2.84, "asymmetry": 0.67}, "P2": {"Vzz_1e21_V_per_m2": -8.55, "asymmetry": 0.59}, "P3": {"Vzz_1e21_V_per_m2": -5.97, "asymmetry": 0.59}, "P4": {"Vzz_1e21_V_per_m2": -6.24, "asymmetry": 0.49}}}, "structure": {"cell": {"a": 11.12, "b": 7.895, "c": 7.911, "beta": 134.63}, "sites": [["Fe", "4e", 0.25, 0.25, 0], ["Pd", "4f", 0.25, 0.25, 0.5], ["P", "4i", 0.1364, 0, 0.2739], ["P", "4i", 0.1464, 0, 0.9891], ["P", "8j", 0.0144, 0.3526, 0.6557], ["P", "8j", 0.1469, 0.3581, 0.1336]], "relaxed_in": "r²SCAN", "starting_structure": "a calculated one from the Alexandria database"}, "ground_state": {"method": "r²SCAN", "program": "dft", "energy_above_hull_meV_per_atom": 24, "magnetic_order": "none"}, "notes_on_the_results": {"notes": ["In 10²¹ V/m², Vzz comes out as −2.74 (asymmetry 0.59) at Pd. That isn't given as a value, since it's what is left of large parts that cancel, on which our codes have disagreed.", "By Löwdin's projections, Fe's d orbitals hold 7.10 electrons, and dxy + dx²−y² − (dxz + dyz)/2 − dz² is −0.14, with z along the axis of Vzz. These counts move charge from anions to cations, so they compare only between sites with like neighbours, and to about 0.03 electron. A positive imbalance makes Vzz more positive, but uneven p orbitals, which aren't counted, often outweigh it.", "At P1, P2, P3 and P4, a coarser mesh of k-points may change the gradient by up to a quarter, or by 0.04 × 10²¹ V/m² where it is small."]}, "run_times": {"this_property": ["r²SCAN single point with electric field gradients, 2 runs (16 atoms): 10 s (392 k-points) and 26 s (768 k-points) on 16 vCPUs (AMD EPYC).", "r²SCAN single point (16 atoms, 392 k-points): 21 s on 16 vCPUs (AMD EPYC).", "Together these used 15 vCPU-minutes."]}}